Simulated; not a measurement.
{"formula": "Ag2CuAsO4", "space_group": "P1", "property": "point defect", "of": {"defect": "F on O's site", "site": ["O", "1a", 0.0924, 0.2628, 0.2618]}, "method": {"name": "HSE06 supercell at one k-point, with the atoms held where r²SCAN left them after a search in PBEsol, and corrected for its size", "program": "VASP 6.6.1, with our DFT code for the band gap and the permittivities, and pydefect 0.10.1 for the correction", "known_error": "Twenty donors' levels were 0.13 eV from measured ones on average, but the eight deeper than 0.1 eV were 0.3 off and the worst 1.2."}, "notes": ["Only the nearest neighbours are listed, so longer bonds may be left out.", "The remaining notes are on the crystal's structure and ground state.", "r²SCAN binds monovalent Cu in oxides too weakly against divalent Cu and the metal, by about 0.1 eV for each Cu atom in our test against measurement. So it makes Cu₂O unstable against CuO and Cu, though the real one is stable.", "r²SCAN puts Cu's and Ag's filled d levels too high, so such a compound's gap is typically 0.8 to 1.5 eV too narrow, and can close."], "caution": "Some of these results are doubtful; see the notes after them.", "values": {"host_band_gap_eV": 1.1, "stable_charges": [1, 0, -1], "transition_levels": [{"charges": "+1/0", "above_valence_band_eV": 0.9, "below_conduction_band_eV": 0.2}, {"charges": "0/-1", "above_valence_band_eV": 0.94, "below_conduction_band_eV": 0.16}]}, "structure": {"cell": {"a": 4.998, "b": 5.058, "c": 5.294, "alpha": 63.7, "beta": 64.95, "gamma": 85.22}, "sites": [["Ag", "1a", 0, 0, 0], ["Ag", "1a", 0.1661, 0.7502, 0.5344], ["Cu", "1a", 0.3814, 0.6061, 0.9755], ["As", "1a", 0.7407, 0.3126, 0.4837], ["O", "1a", 0.0924, 0.2628, 0.2618], ["O", "1a", 0.5272, 0.9908, 0.6308], ["O", "1a", 0.6147, 0.5976, 0.2576], ["O", "1a", 0.753, 0.3794, 0.7667]], "relaxed_in": "r²SCAN", "starting_structure": "a calculated one from the Alexandria database"}, "ground_state": {"method": "r²SCAN", "program": "our DFT code", "energy_above_hull_meV_per_atom": 71, "magnetic_order": "none"}, "notes_on_the_results": {"notes": ["Charges from +1 to −1 were calculated, in a supercell of 64 atoms whose images lie 10.1 Å apart. There, at one mean-value k-point, away from Γ, VASP relaxed 13 defect structures with PBEsol, and then, with r²SCAN, the best at each charge that the defect held. A relaxation stops, often at its first step in the second functional, once it is predicted to gain under 4 meV more in the first or 8 meV in the second, and that gain is counted. One that runs out of steps may have up to 50 meV left. The size correction (after Kumagai and Oba) uses a static permittivity of 10.7 to 12.7 by axis. Of three sites it is on the one that is lowest at a charge of +1, by 0.01 and 0.16 eV in PBEsol. Its other charges were started only there, and on another site its levels may differ. Of the four sites that O has, only three were calculated.", "VASP then ran HSE06 on three of the defect's structures and on the perfect cell, with the atoms held. Those are the states that were stable in r²SCAN or might become so, and the hybrid hasn't tested any other charge. The valence-band top is the perfect cell's highest level, moved by r²SCAN's step from its k-point to the true top, and the gap of 1.1 eV is HSE06's by our DFT code.", "As the Fermi level rises through the gap, the defect's charge goes from +1 to 0, then −1. (+1/0) lies 0.90 eV above the valence-band top and 0.20 eV below the conduction-band bottom. (0/−1) lies 0.94 eV above the valence-band top and 0.16 eV below the conduction-band bottom.", "Counting from the valence-band top, the study from r²SCAN's energies, in the same gap, has (+1/−1) at 0.86 eV.", "At a charge of +1, it has 1 As at 1.78 Å, where O had 1 As at 1.72 Å and 1 Cu at 1.91 Å (of which 1 Cu is now 2.60 Å away), and lies 0.3 Å off the site, and one Cu atom has moved 1.0 Å away from the defect's site. At a charge of 0, with one unpaired electron and 53% of the atoms' spin on one Cu, it has 1 Cu at 1.84 Å, where O had 1 As at 1.72 Å and 1 Cu at 1.91 Å (of which 1 As is now 3.15 Å away), and lies 0.5 Å off the site, and one As atom has moved 1.0 Å away from the defect's site. At a charge of −1, it has 1 Cu at 1.85 Å, where O had 1 As at 1.72 Å and 1 Cu at 1.91 Å (of which 1 As is now 3.20 Å away), and lies 0.5 Å off the site, and one As atom has moved 1.0 Å away from the defect's site.", "At a charge of 0, HSE06 leaves a force of 0.8 eV/Å, net of any in the perfect cell, on an atom, so that state might gain up to some tenths of an eV by relaxing.", "The charge 0 is stable by only 0.02 eV, which is within this method's error, so it may not be stable at all."]}, "run_times": {"this_property": ["Our DFT code, r²SCAN single point (8 atoms, 100 k-points): 7 s on 4 vCPUs (Intel Xeon 6975P-C).", "Our DFT code, HSE06 single point with band energies (8 atoms, 150 k-points, bands at 2 k-points): 2.1 min on 16 vCPUs (AMD EPYC).", "Our DFT code, r²SCAN single point with band energies (8 atoms, 180 k-points, bands at 4 k-points): 24 s on 4 vCPUs (Intel Xeon 6975P-C).", "Our DFT code, r²SCAN DFPT Γ-point phonons, permittivity and Born charges with their ground state (8 atoms, 216 k-points, further k-points of its own for the field's response): 1.9 min on 16 vCPUs (AMD EPYC).", "pydefect, finite-size charge corrections, 14 runs: 2 to 4 s each on 4 vCPUs, summing to 35 s.", "Its runs, timed or not, include those on the perfect crystal, and the semilocal search for the defect's structures."]}}